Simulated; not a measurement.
{"formula": "Y12Ni6Pb", "space_group": "Im-3", "property": "orbital make-up of the electronic states", "method": {"name": "r²SCAN, with Löwdin's projections of the states", "program": "our DFT code", "known_error": "In our tests on 61 crystals, our DFT code and VASP agreed within 0.05 eV on a centre and 1 point on a share nine times in ten, but another choice of orbitals often changes a share by 10 to 60% of itself, and typically moves a centre by 0.1 eV, or by 0.3 for an early metal's d and 0.7 for a metal's p."}, "notes": ["Our DFT code projects the states on free atoms' orbitals, made orthogonal by Löwdin's method, and our own script averages over energy, so counts and shares are approximate.", "A shell's centre is the mean energy of the middle 80% of its filled states, over all its element's atoms, and its marks are the means around their 10% and 90% points. Its count includes its share of the bonds, so a formally empty shell has one too.", "Energies are from the Fermi level, and states are counted down to −12 eV, or −17 for Y 4d, Pb 6s and Pb 6p. A shell may have gaps between its marks, so its centre is a mean and needn't be a level. Weight in a distant band can pull a mark far out, and the centre too.", "Densities of states are of both spins, and are converged to about 5%, except beside narrow peaks and in dips. Those at the Fermi level are averaged over about 0.1 eV, so beside a steep edge they take in its tail.", "The rest of the states lies in shells that aren't named, such as most elements' outer s, or in no orbital, as between the atoms. Most metals' empty p shells aren't projected on, so their neighbours' counts and shares take in part of that weight.", "The d shell of Y is wide enough to take in part of the neighbours' states, so its weight in the filled states and at the Fermi level can be too high.", "These states are calculated without spin–orbit coupling, which would split Pb 6p."], "caution": "The crystal's structure or ground state is in some doubt; see the notes after the results.", "structure": {"cell": {"a": 9.753}, "sites": [["Y", "24g", 0, 0.1895, 0.3053], ["Ni", "12e", 0.1199, 0, 0.5], ["Pb", "2a", 0, 0, 0]], "relaxed_in": "r²SCAN", "starting_structure": "a calculated one from the Materials Project"}, "values": {"filled_shells": {"Y 4d": {"electrons_per_atom": 2.1, "centre_eV": -1.57, "lower_mark_eV": -3.2, "upper_mark_eV": -0.2}, "Ni 3d": {"electrons_per_atom": 8.9, "centre_eV": -2.04, "lower_mark_eV": -2.8, "upper_mark_eV": -1.2}, "Pb 6s": {"electrons_per_atom": 1.5, "centre_eV": -8.83, "lower_mark_eV": -8.9, "upper_mark_eV": -7.4}, "Pb 6p": {"electrons_per_atom": 3.3, "centre_eV": -2.07, "lower_mark_eV": -3.3, "upper_mark_eV": -0.8}}, "states_at_the_fermi_level_per_eV_per_atom": 0.85, "mean_states_per_eV_per_atom_in_ranges_from_the_fermi_level": {"−1.5 to 0 eV": 0.91, "−0.3 to 0 eV": 0.94, "0 to 0.3 eV": 0.69, "0 to 1.5 eV": 0.97}, "shares_at_the_fermi_level_percent": {"Y 4d": 62, "Ni 3d": 16, "Pb 6p": 2, "the rest": 19}, "states_at_the_fermi_level_per_eV_per_atom_of_its_element": {"Y 4d": 0.84, "Ni 3d": 0.43, "Pb 6s": 0.015, "Pb 6p": 0.38}}, "ground_state": {"method": "r²SCAN", "program": "our DFT code", "energy_above_hull_meV_per_atom": 0, "magnetic_order": "ferromagnetic", "kind_of_order_is_decided_in_this_method": false}, "notes_on_the_results": {"notes": ["Within 1.5 eV of the Fermi level the density of states, per eV and atom and averaged over about 0.1 eV, is highest (1.81) at the lower end of that range. Within 1.5 eV of the Fermi level it is lowest (0.33) at +0.35 eV.", "The remaining notes are on the crystal's structure and ground state.", "The magnetic order is undecided, since a rougher run with opposed spins, which are slight within the atomic spheres, ended near or below parallel spins and wasn't followed up. DFT often gives a metal weak moments that the real one lacks, so this one's may not be real."]}, "run_times": {"this_property": ["Our DFT code, r²SCAN single point with density of states, 2 runs (19 atoms, 10×10×10 k-mesh for the density of states, spin-polarised): 72 s (5×5×5 k-mesh) and 2.0 min (8×8×8 k-mesh) on 16 vCPUs (AMD EPYC)."]}}